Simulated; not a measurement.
{"formula": "K4AuBr3", "space_group": "Cmmm", "property": "relaxed structure and formation energy", "method": {"name": "r²SCAN+rVV10", "program": "our DFT code"}, "notes": ["A learned potential took the relaxation's first steps, and DFT finished it. No distortion of lower symmetry was looked for, except any that an order of spins or orbitals brings, so the crystal may be unstable against one.", "The values with spin–orbit coupling rest on a further run, with no atom moved. All the others leave it out. In our tests on six compounds, our DFT code and VASP differed by 0.01 eV per atom on average in the coupling's effect on the formation energy.", "The hull is built from a list of measured and predicted phases of these elements, in the same method. Most of those were relaxed by a learned potential and then loosely by DFT, which in a few left the potential's cell as it was.", "In our tests the cohesive energies of 22 transition metals missed by 0.4 eV per atom on average, and a compound carries its elements' errors in proportion.", "A label such as K1 counts that element's sites, in the structure's order.", "The formation energy is relative to bcc K, fcc Au and solid Br₂.", "Our list of phases has no other structure of this formula, so none was compared.", "In our tests on compounds of Rh, Ir, Pd, Pt or Au with oxygen or a halogen, the gap in r²SCAN+rVV10 was typically 30 to 50% narrower than HSE06's, which may itself be too wide.", "With spin–orbit coupling a gap in r²SCAN+rVV10 is usually too narrow, so it needn't be nearer the real one than the gap without."], "structure": {"cell": {"a": 9.296, "b": 13.107, "c": 4.617}, "sites": [["K", "4g", 0.2471, 0, 0], ["K", "4j", 0, 0.2488, 0.5], ["Au", "2c", 0.5, 0, 0.5], ["Br", "2d", 0, 0, 0.5], ["Br", "4e", 0.25, 0.25, 0]], "relaxed_in": "r²SCAN+rVV10", "before_relaxation": {"source": "a calculated one from the Alexandria database", "space_group": "Cmmm", "cell": {"a": 9.54, "b": 13.45, "c": 4.731}, "sites": [["K", "4g", 0.2454, 0, 0], ["K", "4j", 0, 0.2482, 0.5], ["Au", "2c", 0.5, 0, 0.5], ["Br", "2d", 0, 0, 0.5], ["Br", "4e", 0.25, 0.25, 0]]}}, "values": {"formation_energy_eV_per_atom": -1.515, "energy_above_hull_meV_per_atom": 37, "cohesive_energy_eV_per_atom": 3.01, "band_gap_eV": 3.52, "gap_is_direct": true, "least_direct_gap_eV": 3.52, "density_g_per_cm3": 3.5, "volume_Å3_per_atom": 35.16, "magnetic_order": "none", "formation_energy_with_spin_orbit_eV_per_atom": -1.495, "band_gap_with_spin_orbit_eV": 3.42, "least_direct_gap_with_spin_orbit_eV": 3.42, "dimensions_of_bonding": 3, "is_polar": false, "nearest_neighbours_Å": {"K–Br": 3.26, "K–Au": 3.29}, "neighbours": {"K1": "4 Br (2 at 3.26 and 2 at 3.28 Å) and 2 Au at 3.29 Å [KBr₄, with angles of 90 and 179°]", "K2": "5 Br (1 at 3.26 and 4 at 3.28 Å) and 1 Au at 3.29 Å", "Au": "6 K at 3.29 Å [octahedron]", "Br1": "6 K at 3.26 Å", "Br2": "6 K at 3.28 Å"}, "lowest_mixture_of_other_formulas": [{"formula": "KBr", "space_group": "Fm-3m", "share_of_atoms": 0.75, "formation_energy_eV_per_atom": -1.979, "structure_is_from": "the Materials Project"}, {"formula": "K3Au2", "space_group": "C2/c", "share_of_atoms": 0.125, "formation_energy_eV_per_atom": -0.233, "structure_is_from": "our own calculations"}, {"formula": "K2Au3", "space_group": "Immm", "share_of_atoms": 0.125, "formation_energy_eV_per_atom": -0.31, "structure_is_from": "the Materials Project"}], "energy_above_that_mixture_meV_per_atom": 37}, "notes_on_the_results": {"notes": ["The relaxed crystal is itself among the listed phases, one from Alexandria.", "No moments survive from a start with parallel spins.", "The band gap is direct, at the zone-boundary point k = (0, 0, 0.5). Here k is in the reciprocal axes of the conventional cell."], "on_the_method": {"known_error": "On compounds with a large volume per atom in our tests, it missed measured formation enthalpies by 0.06 eV per atom and volumes by 1.7% on average. Its competing phases and elements may have used any of our builds. Put on one zero, their energies agreed within 0.13 meV per atom in nine of ten, but about one magnetic run in fifty ended in another state."}}, "run_times": {"relaxation_and_ground_state": ["The learned potential PET-MAD, first guess at the structure, which DFT may not use (8 atoms): 9 s on 4 vCPUs (Intel Xeon).", "Our DFT code, r²SCAN+rVV10 single point, 2 runs (8 atoms): 7 s (24 k-points) and 14 s (32 k-points, spin-polarised) on 4 vCPUs (Intel Xeon).", "Our DFT code, r²SCAN+rVV10 relaxation (8 atoms, 32 k-points, 5 steps): 18 s on 4 vCPUs (Intel Xeon).", "Our DFT code, r²SCAN+rVV10 relaxation (8 atoms, 128 k-points, 2 steps): 4 s on 16 vCPUs (AMD EPYC).", "Our DFT code, r²SCAN+rVV10 single point with band energies (8 atoms, 32 k-points, bands at 79 k-points): 4 s on 16 vCPUs (AMD EPYC).", "Our DFT code, r²SCAN+rVV10 single point with band energies, 2 runs (8 atoms, 32 k-points): 10 s (bands at 16 k-points) and 13 s (bands at 9 k-points) on 4 vCPUs (Intel Xeon).", "Our DFT code, r²SCAN+rVV10+SOC single point with band energies, 2 runs (8 atoms, 24 k-points): 3 s (bands at 9 k-points) and 11 s (with a search for the band edges over many further k-points) on 16 vCPUs.", "Together these used 11 vCPU-minutes."]}}